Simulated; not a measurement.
{"formula": "MoNi2Pd", "space_group": "P4/mmm", "property": "orbital make-up of the electronic states", "method": {"name": "r²SCAN, with Löwdin's projections of the states", "program": "our DFT code", "known_error": "In our tests on 61 crystals, our DFT code and VASP agreed within 0.05 eV on a centre and 1 point on a share nine times in ten, but another choice of orbitals often changes a share by 10 to 60% of itself, and typically moves a centre by 0.1 eV, or by 0.3 for an early metal's d and 0.7 for a metal's p."}, "notes": ["Our DFT code projects the states on free atoms' orbitals, made orthogonal by Löwdin's method, and our own script averages over energy, so counts and shares are approximate.", "A shell's centre is the mean energy of the middle 80% of its filled states, over all its element's atoms, and its marks are the means around their 10% and 90% points. Its count includes its share of the bonds, so a formally empty shell has one too.", "Energies are from the Fermi level, and states are counted down to −12 eV, or −17 for Mo 4d. A shell may have gaps between its marks, so its centre is a mean and needn't be a level. Weight in a distant band can pull a mark far out, and the centre too.", "Densities of states are of both spins, and are converged to about 5%, except beside narrow peaks and in dips. Those at the Fermi level are averaged over about 0.1 eV, so beside a steep edge they take in its tail.", "The rest of the states lies in shells that aren't named, such as most elements' outer s, or in no orbital, as between the atoms. Most metals' empty p shells aren't projected on, so their neighbours' counts and shares take in part of that weight."], "values": {"filled_shells": {"Mo 4d": {"electrons_per_atom": 5.3, "centre_eV": -3.02, "lower_mark_eV": -5.1, "upper_mark_eV": -0.6}, "Ni 3d": {"electrons_per_atom": 8.8, "centre_eV": -1.83, "lower_mark_eV": -3.8, "upper_mark_eV": -0.5}, "Pd 4d": {"electrons_per_atom": 9.3, "centre_eV": -3.02, "lower_mark_eV": -5.0, "upper_mark_eV": -0.7}}, "states_at_the_fermi_level_per_eV_per_atom": 0.94, "mean_states_per_eV_per_atom_in_ranges_from_the_fermi_level": {"−1.5 to 0 eV": 1.87, "−0.3 to 0 eV": 1.28, "0 to 0.3 eV": 0.7, "0 to 1.5 eV": 0.64}, "shares_at_the_fermi_level_percent": {"Ni 3d": 54, "Mo 4d": 22, "Pd 4d": 15, "the rest": 10}, "states_at_the_fermi_level_per_eV_per_atom_of_its_element": {"Mo 4d": 0.82, "Ni 3d": 1.02, "Pd 4d": 0.55}}, "structure": {"cell": {"a": 2.658, "c": 7.257}, "sites": [["Mo", "1a", 0, 0, 0], ["Ni", "2h", 0.5, 0.5, 0.2449], ["Pd", "1b", 0, 0, 0.5]], "relaxed_in": "r²SCAN", "starting_structure": "a calculated one from the Alexandria database"}, "ground_state": {"method": "r²SCAN", "program": "our DFT code", "energy_above_hull_meV_per_atom": 85, "magnetic_order": "none"}, "notes_on_the_results": {"notes": ["Within 1.5 eV of the Fermi level the density of states, per eV and atom and averaged over about 0.1 eV, is highest (2.59) at −1.30 eV. It stays above half of that from −2.93 to −0.18 eV, which reaches beyond those 1.5 eV. Within 1.5 eV of the Fermi level it is lowest (0.35) at +1.25 eV."]}, "run_times": {"this_property": ["Our DFT code, r²SCAN single point with density of states (4 atoms, 845 k-points, 5,625-point k-mesh for the density of states): 32 s on 4 vCPUs (Intel Xeon)."]}}